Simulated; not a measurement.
{"formula": "Sm2ThS5", "space_group": "Pnma", "property": "large polarons", "method": {"name": "r²SCAN, by Fröhlich's model and Feynman's solution of it, from the band masses, the Born charges and the vibrations at Γ", "program": "our DFT code", "known_error": "In our tests on six simple semiconductors and halides, the electrons' coupling lay within 20% of the value that follows from measurements in five (listed by Devreese, arXiv:cond-mat/0004497) and was half of it in CuCl (whose measured phonon we took from memory), and holes, edges of d or f bands and compounds of Pb, Bi or Po weren't tested; none of those tests used our PAW files with 4f in the core."}, "notes": ["Spin–orbit coupling is left out. Where an edge is made of the levels of Th, other than s levels, it can change that carrier's mass severalfold, and the other values change with the mass.", "With 4f held in the core, the band edges are those of the other electrons, and the real crystal may have a 4f level between them.", "Masses are in electron masses, at the polar phonons' energy from each band edge, and α is the Fröhlich coupling. The model leaves out short-range forces, which can trap a carrier whatever its α.", "The remaining notes are on the crystal's structure and ground state.", "Sm is calculated as trivalent, with its 4f electrons held in the core, so their moment and levels are left out. Its PAW file is pslibrary's, regenerated with an added f projector that was set by agreement with VASP.", "Sm's empty 4f level may really lie below the conduction band, and narrow the gap.", "The gap in r²SCAN is typically 20 to 30% too narrow, by our tests.", "The ground state's values with spin–orbit coupling are our DFT code's without it, plus the changes that VASP finds in r²SCAN, since our DFT code can't add it with our PAW files that hold 4f electrons in the core."], "values": {"electron_frohlich_coupling": 1.46, "electron_polaron_binding_meV": 51, "electron_polaron_mass_m_e": 0.92, "hole_frohlich_coupling": 1.7, "hole_polaron_binding_meV": 59, "hole_polaron_mass_m_e": 1.4, "mean_longitudinal_polar_phonon_meV": 34}, "structure": {"cell": {"a": 12.027, "b": 8.163, "c": 7.53}, "sites": [["Sm", "8d", 0.1791, 0.0013, 0.0139], ["Th", "4c", 0.4911, 0.25, 0.0777], ["S", "4c", 0.2179, 0.25, 0.2958], ["S", "4c", 0.3145, 0.25, 0.8246], ["S", "4c", 0.4993, 0.25, 0.4613], ["S", "8d", 0.1034, 0.0435, 0.6603]], "relaxed_in": "r²SCAN", "starting_structure": "a calculated one from the Materials Project"}, "ground_state": {"method": "r²SCAN", "program": "our DFT code", "energy_above_hull_meV_per_atom": 9, "magnetic_order_without_4f_moments": "none"}, "notes_on_the_results": {"notes": ["ε∞ is 7.38 and ε₀ is 20.3, and 1/ε∞ − 1/ε₀, as a mean over directions, is 0.0860. The longitudinal polar modes that screen most lie between 27 and 41 meV.", "Electrons, at Γ: the conductivity mass is 0.70, and α uses ⟨√m⟩² = 0.72. Summed over the polar modes, α is 1.46, and with a mean phonon of 34 meV the length √(ħ/2mω) is 12.5 Å. The polaron is bound by 51.0 meV, and its mass is 0.92.", "Holes, at Γ: the conductivity mass is 0.94, and α uses ⟨√m⟩² = 0.95, over 2 bands. Summed over the polar modes, α is 1.70, and with a mean phonon of 34 meV the length √(ħ/2mω) is 10.8 Å. The polaron is bound by 59.3 meV, and its mass is 1.4. With the band's anisotropy, the coupling is taken to add to the polaron's mass as α = 1.91 would in a round band. The bands' mixing, which is left out, would make the polaron heavier. By direction and band, the masses run from about 0.23 to 2.7 or more, so one mass stands for them only roughly."]}, "run_times": {"this_property": ["Our DFT code, r²SCAN DFPT Γ-point phonons, permittivity and Born charges with their ground state (32 atoms, 24 k-points, 144-point k-mesh for the field's response in a reduced basis): 34 min on 16 vCPUs (Intel Xeon).", "Our DFT code, r²SCAN single point with band energies (32 atoms, 18 k-points, bands at 56 k-points): 73 s on 16 vCPUs (Intel Xeon).", "Together these used 9.3 vCPU-hours."]}}